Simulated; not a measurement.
{"step": "Ti(N(CH3)2)2(NH)Cl2* + H* → Ti(N(CH3)2)2(NH)Cl* + HCl*", "face": "TiN(100)", "about": "Part of a network of reactions for the thermal atomic layer deposition of TiN on itself. The slab was cut from the crystal at rev-vdW-DF2's lattice (a = 4.230 Å), and is 6.4 Å thick, with its lowest 50% of atoms held and N and Ti outermost. In rev-vdW-DF2 it had the lowest surface energy of 6 endings with the film's own formula, of 6 low-index faces that aren't polar, each in its smallest cell. In rev-vdW-DF2's tests of this slab with Cl, CO and an adatom, a finer k-mesh than the energies' moved an energy of adsorption by up to 0.03 eV (1.4%), a wider cell (where the site was the same) by 0.010 eV (0.5%), and more held layers by 0.12 eV (6.2%), where the percentages are of those energies' mean size. Its low work function can bring the program's warning of density in the vacuum, but 7.5 Å more vacuum moved the energies of NH₃, NH₂ and Br by under 0.001 eV (0.1% of their binding). Vibrations are taken on a rigid slab, so by the reduced mass the stretch of a bond to one of its N, other than H's, can be a quarter or more too low.", "method": "Plane-wave PAW DFT in our DFT code. rev-vdW-DF2 made the structures and vibrations, from starts that learned potentials proposed, and r²SCAN+rVV10, optB88-vdW and RPBE are single points on those structures. optB88-vdW is close kin to rev-vdW-DF2, so their agreement shows little, and RPBE has no dispersion, so it binds large fragments too weakly. A star marks what is adsorbed. Each fragment is alone in its cell on a clean face, where a film that grows is crowded and rough. Energies are electronic, with no zero-point energy unless they say so. The slab is Ti60N60, with its lowest 60 atoms held, in a cell of 1.34 nm² by 25 Å, with a dipole correction. Its k-mesh is 2×2 shifted for structures and 2×2 shifted for energies, which are extrapolated from a Gaussian smearing of 0.2 eV. Each energy had a search for lower electronic states. rev-vdW-DF2's also tested for a magnet, and the other methods have spin only where it found one. Wavenumbers are with the slab held still, so by the reduced mass the stretch of a bond to one of its atoms is too low, by up to about half where that atom is much the lighter. Reactants and products are each at their lowest found, and apart, from runs that aren't among those timed here. Atoms count as bonded within 1.22 times the sum of their covalent radii plus 0.1 Å, and hollows of different stacking aren't told apart.", "search": "The learned potential PET-MAD began 36 scans and 80 guesses with the bonds half made, and refined the lowest. Another learned potential climbed from 32 copies of the lowest tops. DFT tried 1 of the lowest paths, and a lower one may exist. Moves between sites and conformers are taken to be faster than the step. One calculator jumped between all these structures, which is the likely cause of any warning on its trajectory's energy.", "known_errors": ["Against 15 barriers of small molecules on Ru, Rh, Ir and NiAl, derived from measurements (three are those of functionals that match molecular beams, one of them RPBE), the mean absolute error was 0.41 eV (46% of the mean size) in rev-vdW-DF2, 0.50 (55%) in r²SCAN+rVV10, 0.35 (39%) in optB88-vdW and 0.16 (18%) in RPBE. On average rev-vdW-DF2 put the 7 from the gas 0.56 eV (77%) too low, the 5 splittings on the surface 0.29 eV (31%) too low and the 3 recombinations 0.28 eV (22%) too high. In rev-vdW-DF2, 29 differences between them of over 0.2 eV (0.87 on average) were 58% off, and 86% had the right sign. So rev-vdW-DF2 missed our pass mark (0.2 eV and 25%, with differences under 50% off and 85% right in sign). RPBE met it. Trends between faces are barely tested. No measured case had a halogen, a precursor or a large ligand, or was on Mo or a silicide.", "In all 26 whole reactions that were checked against tabulated enthalpies (of metal halides, carbonyls and RuO₄), all four methods put the way from the gaseous precursor to the film too far uphill, by a mean 1.6 to 1.9 eV a molecule (47% to 57% of the mean size). Their spread doesn't show this error, and how it's shared among the steps is unknown.", "A random 162 steps were searched again on PET-MAD alone, about three times as hard and from another seed. In rev-vdW-DF2 its top was over 0.1 eV lower (about 14% of a typical barrier) in 24, and that much higher in 11. Only 10 of the lower ones were converged saddles that lead to the products, and those were at most 0.5 eV lower.", "As a test of the program alone, VASP made r²SCAN+rVV10 single points on the same structures for 1099 steps of smaller fragments without spin. Its barriers differed from our DFT code's by a mean 0.004 eV (0.6% of their mean size), and by at most 0.03."], "outcome": "On the lowest proposed path DFT couldn't converge this step's saddle, so the barrier is only an estimate, which may be too high or too low. The top is no stationary point: DFT relaxed it with its reacting coordinates held where PET-MAD's path was highest, and with springs on any other bond within the adsorbate that was about to part. Its distances from the slab were held too, as a first relaxation slid away from that point or was otherwise unsound. ", "in_rev-vdW-DF2": {"apart": {"Ti(N(CH3)2)2(NH)Cl2*": "Ti to 1 N and 4 Ti; N to 1 Ti (×3); Cl to 1 Ti", "H*": "H to 1 Ti", "Ti(N(CH3)2)2(NH)Cl*": "Ti to 1 N and 4 Ti; N to 1 Ti (×3); Cl to 1 Ti"}, "at_the_top": {"bonds_to_the_slab_Å": {"Ti1–N(s)": [1.96], "Ti1–Ti(s)": [2.68, 2.9, 3.0, 3.11], "N6–Ti(s)": [2.27], "N15–Ti(s)": [2.13], "Cl20–Ti(s)": [2.92], "N22–Ti(s)": [1.92]}, "own_bonds_Å": {"Ti1–N6": 2.14, "C2–N6": 1.49, "N6–C7": 1.46, "Ti1–N15": 2.28, "C11–N15": 1.48, "N15–C16": 1.47, "Ti1–Cl21": 2.46, "Ti1–N22": 1.88, "Cl20–H24": 1.29}, "bader_charge_e": -1.02, "bader_charges_e": {"Ti1": 1.78, "C2": 0.28, "N6": -1.1, "C7": 0.31, "C11": 0.3, "N15": -1.14, "C16": 0.32, "Cl20": -0.4, "Cl21": -0.68, "N22": -1.26}, "work_function_eV": {"clean": 3.18, "with_it": 3.67}, "d_band_centre_of_the_bonded_atoms_when_clean_eV": 0.79, "largest_move_of_a_slab_atom_Å": 0.29, "wavenumbers_cm-1": "145i 12 57 78 94 107 124 146 149 164 176 191 198 222 237 240 251 276 286 296 311 312 329 353 367 383 422 432 467 496 508 532 625 648 893 911 997 1013 1054 1066 1080 1093 1100 1113 1181 1190 1353 1368 1381 1394 1419 1423 1431 1435 1442 1443 1449 1450 2588 2788 2807 2808 2819 2885 2893 2903 2911 3033 3039 3067 3108 3380"}}, "notes": ["HCl* has no energy, as it relaxed to Cl* + H*.", "Whatever has over nine atoms other than H is in a wider cell than the rest. Each energy is taken against its own cell's clean slab."], "run_times": ["a search for a fragment's poses with the learned potential PET-MAD (143 atoms): 1,881 s on 16 vCPUs (Intel Xeon).", "a search for a step's saddles with the learned potential PET-MAD (144 atoms): 6,014 s on 16 vCPUs (Intel Xeon).", "rev-vdW-DF2 search for a saddle and its ends in our DFT code, with the learned potential PET-MAD choosing the steps (144 atoms): 5,901 s on 16 vCPUs (AMD EPYC).", "rev-vdW-DF2 relaxation of a slab in our DFT code (120 atoms): 53 s on 16 vCPUs (AMD EPYC).", "rev-vdW-DF2 single point on a slab in our DFT code, with a search for lower electronic states, 3 runs (120 to 144 atoms): 85 to 949 s each on 16 vCPUs (AMD EPYC, Intel Xeon).", "r²SCAN+rVV10 single point on a slab in our DFT code, with a search for lower electronic states, 2 runs (120 to 144 atoms): 297 to 645 s each on 16 vCPUs (Intel Xeon).", "optB88-vdW single point on a slab in our DFT code, with a search for lower electronic states, 2 runs (120 to 144 atoms): 56 to 63 s each on 16 vCPUs (AMD EPYC).", "RPBE single point on a slab in our DFT code, with a search for lower electronic states, 2 runs (120 to 144 atoms): 45 to 111 s each on 16 vCPUs (Intel Xeon).", "searches for saddles and their ends with a learned potential, and not DFT (144 atoms): 53 s on one shared H100.", "rev-vdW-DF2 relaxation of a held top in our DFT code, with the learned potential PET-MAD choosing the steps (144 atoms): 291 s on 16 vCPUs (AMD EPYC).", "rev-vdW-DF2 force constants of an adsorbate by finite differences in our DFT code, 4 runs (144 atoms): 771 to 3,904 s each on 16 vCPUs (AMD EPYC, Intel Xeon)."]}